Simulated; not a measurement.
{"formula": "Ag12In3Sn", "space_group": "P4/mmm", "property": "optical response and colour of a metal", "method": {"name": "r²SCAN", "program": "dft", "known_error": "In our tests on 21 metals, its reflectance near 633 nm missed the measured one by 4 percentage points in the median, but by 19 to 28 in copper, TiN and AuAl₂, and in an earlier test by 38 in VN."}, "notes": ["The spectrum is that of independent particles, without local fields or spin–orbit coupling. The free electrons' damping isn't calculated, but taken as 0.1 eV. The transitions between bands are smeared by 0.1 eV, and their lifetimes, which would smooth peaks and dips, are left out.", "A reflectance is a flat surface's at normal incidence, and the colour is that of its mirror reflection in daylight. They and ε are means over polarisations. The film is free-standing and has that mean ε, and the sunlight is AM1.5G. The sphere is far smaller than the wavelength, and a value for a range is a mean over photon energy. The dip is the lowest clear local minimum from 390 to 750 nm, and its place is only rough.", "r²SCAN puts the filled d bands of Ag too high, so any transitions from them begin too low, in a true metal by some tenths of an eV.", "The lowest plasmon is taken as the first energy at which ε₁ rises through zero with an ε₂ under 2, or under 5 if that zero is sharp.", "The remaining notes are on the crystal's structure and ground state.", "r²SCAN puts grey tin, the reference for Sn, about 0.1 eV per atom too far below white tin, the metal (against the real difference in Mehl et al., arXiv:2010.07168). So a metal's formation energy can be about 0.1 eV too high for each Sn atom, as our fit to measured intermetallics also finds, with a wide scatter. That changes its energy above the hull only where elemental Sn is a competing phase."], "structure": {"cell": {"a": 4.182, "c": 16.893}, "sites": [["Ag", "1a", 0, 0, 0], ["Ag", "1b", 0, 0, 0.5], ["Ag", "2g", 0, 0, 0.2491], ["Ag", "4i", 0, 0.5, 0.1244], ["Ag", "4i", 0, 0.5, 0.3733], ["In", "1c", 0.5, 0.5, 0], ["In", "2h", 0.5, 0.5, 0.249], ["Sn", "1d", 0.5, 0.5, 0.5]], "relaxed_in": "r²SCAN", "starting_structure": "a calculated one from the Alexandria database"}, "values": {"unscreened_plasma_energy_of_free_electrons_eV": 7.63, "least_unscreened_plasma_energy_over_polarisations_eV": 7.27, "polarisation_of_plasmon_and_onset": "none, as they are those of the mean ε", "lowest_plasmon_eV": null, "interband_onset_eV": null, "reflectance_percent": {"450 nm": 63, "550 nm": 82, "633 nm": 88, "650 nm": 88}, "permittivity_at_633_nm": {"ε1": -20, "ε2": 6.5}, "dip_in_reflectance": {"wavelength_nm": 440, "reflectance_percent": 62}, "interband_ε2": {"0.5 eV": 54, "0.75 eV": 28, "1 eV": 33, "1.25 eV": 23, "1.5 eV": 15, "2 eV": 5.5, "3 eV": 6.6, "5 eV": 3.9}, "plasmonic_quality_−ε1/ε2_at_633_nm": 3.1, "colour_CIELAB": {"L*": 92, "a*": 0, "b*": 13, "C*": 13}, "sunlight_absorbed_by_an_opaque_piece_percent": 16, "daylight_through_a_10_nm_film_percent": 40, "width_of_hyperbolic_range_eV": 0.0, "absorption_of_a_small_sphere_in_water_um2_per_um3": {"400 to 700 nm": 20, "700 to 1350 nm": 1.5}, "mean_interband_ε2_from_800_to_2500_nm": 28}, "ground_state": {"method": "r²SCAN", "program": "dft", "energy_above_hull_meV_per_atom": 23, "magnetic_order": "none"}, "notes_on_the_results": {"notes": ["The free electrons' plasma energy is 7.63 eV (7.8 across c and 7.3 along c). The mean ε₁ first rises through zero at 8.35 eV, but with an ε₂ of 2.0 that is too damped to count as a plasmon. With such a loss a zero counts only if its width is under a fifth of its energy, and this one's width is more than that energy. The mean ε has no plasmon up to 22 eV.", "Up to 8 eV, the mean ε₂ of the transitions between bands has a local peak of 7.3 at 2.9 eV. It is already over 1 at 0.3 eV, the lowest energy that is looked at, so no onset is given.", "Between 0.5 and 5 eV, a small sphere of it in water absorbs with its most prominent peak at 4.60 eV, where its cross-section for each volume is 114 μm² per μm³ and ε is −1.9 + 3.5i. The sphere's plasmon needs ε₁ near −3.5 and a small ε₂."]}, "run_times": {"this_property": ["r²SCAN single point with independent-particle optics (16 atoms, 256 k-points, 128-point k-mesh for the optics, 231 bands, k·p interpolation between the k-points): 6.4 min on 4 vCPUs (Intel Xeon)."]}}